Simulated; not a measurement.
{"formula": "CrMnAl24", "space_group": "C2/m", "property": "Bader charges", "method": {"name": "r²SCAN, with Bader's analysis of the density", "program": "our DFT code", "known_error": "In our tests on over 100 crystals, our DFT code's and VASP's mean charges of an element differed by 0.01 e in the median, and by about 0.3 e at most, in perchlorates, where our DFT code's match a calculation with all the electrons."}, "notes": ["A Bader charge is not an oxidation state: in a salt it's usually smaller, and in an alloy it also counts how the atoms share the space.", "Our own script averages the atoms' charges, and gives any maximum of the density on a bond between two like atoms of a non-metal or metalloid to those atoms.", "Electrons between the atoms, as in an electride, count as an atom's unless the density has a maximum there.", "The remaining notes are on the crystal's structure and ground state.", "r²SCAN puts the magnetic metals Cr, Fe and Co too low in energy beside many of their compounds, so one that has been made can seem unstable, most of all where that element is among its competing phases.", "r²SCAN can give a metal moments that are too large, or that the real one lacks, and can choose the wrong order."], "values": {"mean_charges_e": {"Cr": -1.55, "Mn": -1.99, "Al": 0.15}, "mean_basin_volumes_Å3": {"Cr": 19.1, "Mn": 20.7, "Al": 15.6}}, "structure": {"cell": {"a": 10.559, "b": 7.459, "c": 10.549, "beta": 89.97}, "sites": [["Cr", "2a", 0, 0, 0], ["Mn", "2d", 0, 0.5, 0.5], ["Al", "4i", 0.058, 0, 0.245], ["Al", "4i", 0.2444, 0, 0.0585], ["Al", "4i", 0.2545, 0, 0.4412], ["Al", "4i", 0.4408, 0, 0.2549], ["Al", "8j", 0.093, 0.196, 0.5931], ["Al", "8j", 0.0933, 0.3036, 0.0932], ["Al", "8j", 0.1516, 0.1866, 0.8484], ["Al", "8j", 0.1522, 0.3138, 0.3477]], "relaxed_in": "r²SCAN", "starting_structure": "a calculated one from the Materials Project"}, "ground_state": {"method": "r²SCAN", "program": "our DFT code", "energy_above_hull_meV_per_atom": 11, "magnetic_order": "antiferromagnetic"}, "run_times": {"this_property": ["Our DFT code, r²SCAN single point with Bader charges (52 atoms, 120 k-points, spin-polarised): 6.4 min on 16 vCPUs (AMD EPYC)."]}}